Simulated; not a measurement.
{"fragment": "SiCl3CH3", "formula": "SiCH3Cl3", "face": "NbSi₂(10-12)", "about": "Part of a network of reactions for the thermal atomic layer deposition of NbSi2 on itself. The slab was cut from the crystal at rev-vdW-DF2's lattice (a = 4.810, c = 6.607 Å), and is 7.6 Å thick, with its lowest 52% of atoms held and Si outermost. In rev-vdW-DF2 it had the lowest surface energy, by only 1 to 3%, of 24 endings of 6 low-index faces that aren't polar, each in its smallest cell, at chemical potentials midway between those of the film's equilibria with its two neighbouring solids. In rev-vdW-DF2's tests of this slab with Cl, CO and an adatom, a finer k-mesh than the energies' moved an energy of adsorption by up to 0.006 eV (0.5%), a wider cell (where the site was the same) by 0.01 eV (1.0%), and more held layers by 0.03 eV (2.5%), where the percentages are of those energies' mean size.", "method": "Plane-wave PAW DFT. rev-vdW-DF2 made the structures and vibrations, from starts that learned potentials proposed, and r²SCAN+rVV10, optB88-vdW and RPBE are single points on those structures. optB88-vdW is close kin to rev-vdW-DF2, so their agreement shows little, and RPBE has no dispersion, so it binds large fragments too weakly. A star marks what is adsorbed. Each fragment is alone in its cell on a clean face, where a film that grows is crowded and rough. Energies are electronic, with no zero-point energy unless they say so. The slab is Nb27Si60, with its lowest 45 atoms held, in a cell of 1.53 nm² by 27.5 Å, with a dipole correction. Its k-mesh is 2×2 shifted for structures and 3×3 shifted for energies, which are extrapolated from a Gaussian smearing of 0.2 eV. Each energy had a search for lower electronic states. rev-vdW-DF2's also tested for a magnet, and the other methods have spin only where it found one. Free molecules and solids were relaxed in rev-vdW-DF2 too, in cells and meshes of their own, and each method has one cutoff for them and the slab. Atoms count as bonded within 1.22 times the sum of their covalent radii plus 0.1 Å, and hollows of different stacking aren't told apart. Wavenumbers are with the slab held still, so by the reduced mass the stretch of a bond to one of its atoms is too low, by up to about half where that atom is much the lighter.", "search": "The learned potential PET-MAD relaxed 112 starts, which were made by bringing the free molecule down onto the face, so a form that lies behind a barrier isn't among them. It then tried 96 changes to the lowest. Another learned potential relaxed 144 more starts. DFT relaxed 5 of the proposed structures.", "known_errors": ["Against 9 binding energies of H, O and small molecules on Ru, Rh and Ir, derived from measurements, the mean absolute error was 0.33 eV (29% of the mean size) in rev-vdW-DF2, 0.49 (43%) in r²SCAN+rVV10, 0.33 (29%) in optB88-vdW and 0.29 (25%) in RPBE. In rev-vdW-DF2, all of them were too strong. RPBE's error is mostly that of NH₃ and two alkanes, which it binds too weakly or not at all. In rev-vdW-DF2, 7 differences between them of over 0.2 eV (0.61 on average) were 25% off, and 100% had the right sign. So rev-vdW-DF2 missed our pass mark (0.2 eV and 25%, with differences under 50% off and 85% right in sign). Trends between faces are barely tested. No measured case had a halogen, a precursor or a large ligand, or was on Mo or a compound.", "A random 75 early fragments were searched again, about three times as hard and from another seed. In rev-vdW-DF2 that found a state over 0.1 eV lower (3% of a mean formation energy) in 6 of them, by at most 0.8 eV. The larger ones among them had had about 50 to 65 starts on PET-MAD, where later ones have 112."], "adsorption_energy_eV": {"reaction": "SiCl3CH3(g) → SiCl3CH3*", "rev-vdW-DF2": -0.43, "r²SCAN+rVV10": -0.43, "optB88-vdW": -0.54, "RPBE": 0.2, "range": "0.74 eV, 185% of their mean size (0.11 eV without RPBE)", "signs": "differ, but only by RPBE's"}, "formation_energy_eV": {"reaction": "CH4(g) + SiH4(g) + 3 HCl(g) → SiCl3CH3* + 4 H2(g)", "rev-vdW-DF2": -2.81, "r²SCAN+rVV10": -2.92, "optB88-vdW": -2.99, "RPBE": -1.76, "range": "1.23 eV, 47% of their mean size (0.18 eV without RPBE)", "signs": "agree"}, "desorption": {"about": "Whole, by detailed balance with an ideal gas, assuming that every collision sticks with no barrier, on 15 sites a nm². It may react sooner. The adsorbate's atoms vibrate harmonically on a rigid slab, with imaginary modes and those under 50 cm⁻¹ raised to that, which understates the entropy of what is loosely bound.", "°C": [200, 300, 400], "rev-vdW-DF2_zero_point_change_on_adsorbing_eV": 0.01, "free_energy_of_adsorption_at_10_Pa_eV": {"rev-vdW-DF2": [0.78, 1.02, 1.25], "r²SCAN+rVV10": [0.77, 1.01, 1.25], "optB88-vdW": [0.67, 0.91, 1.15]}, "log10_rate_constant_per_s": {"rev-vdW-DF2": [12.1, 12.7, 13.1], "r²SCAN+rVV10": [12.1, 12.7, 13.1], "optB88-vdW": [11.0, 11.8, 12.3], "range": [1.1, 0.9, 0.8]}, "unbound_at_this_structure_or_too_weakly_bound_for_a_rate_in": ["RPBE"]}, "in_rev-vdW-DF2": {"bonded": "no bond to the slab", "bonds_to_the_slab_Å": "none, and the nearest contact is 3.31 Å", "own_bonds_Å": {"C1–H2": 1.1, "C1–H3": 1.1, "C1–H4": 1.1, "C1–Si5": 1.85, "Si5–Cl6": 2.06, "Si5–Cl7": 2.05, "Si5–Cl8": 2.06}, "bader_charge_e": -0.04, "bader_charges_e": {"C1": -0.76, "H2": 0.04, "H3": 0.04, "H4": 0.03, "Si5": 2.82, "Cl6": -0.75, "Cl7": -0.73, "Cl8": -0.75}, "work_function_eV": {"clean": 4.98, "with_it": 4.99}, "largest_move_of_a_slab_atom_Å": 0.01, "wavenumbers_cm-1": "7 10 23 35 39 43 149 151 168 208 210 219 422 535 553 736 789 791 1242 1384 1392 2941 3021 3036", "poses_and_their_eV_above_it_on_the_structures_mesh": [["no bond to the slab", 0.0], ["no bond to the slab", 0.02], ["no bond to the slab", 0.05]], "structure_Å": "C1 0.00 0.00 3.22; H2 0.31 0.98 3.62; H3 -0.99 -0.26 3.62; H4 -0.08 0.08 2.12; Si5 1.24 -1.29 3.68; Cl6 3.10 -0.82 2.93; Cl7 1.40 -1.47 5.71; Cl8 0.70 -3.13 2.91"}, "run_times": ["a search for a fragment's poses with the learned potential PET-MAD (95 atoms): 531 s on 16 vCPUs (Intel Xeon).", "relaxations with a learned potential, and not DFT (95 atoms): 16 s on one shared H100.", "rev-vdW-DF2 relaxation of a slab, 6 runs (87 to 95 atoms): 33 to 379 s each on 16 vCPUs (AMD EPYC).", "rev-vdW-DF2 single point on a slab, with a search for lower electronic states, 3 runs (87 to 95 atoms): 26 to 355 s each on 16 vCPUs (AMD EPYC).", "r²SCAN+rVV10 single point on a slab, with a search for lower electronic states, 2 runs (87 to 95 atoms): 167 to 196 s each on 16 vCPUs (AMD EPYC).", "optB88-vdW single point on a slab, with a search for lower electronic states, 2 runs (87 to 95 atoms): 63 to 94 s each on 16 vCPUs (AMD EPYC, Intel Xeon).", "RPBE single point on a slab, with a search for lower electronic states, 2 runs (87 to 95 atoms): 48 to 49 s each on 16 vCPUs (AMD EPYC).", "rev-vdW-DF2 force constants of an adsorbate by finite differences in the DFT code, 2 runs (95 atoms): 557 to 1,202 s each on 16 vCPUs (Intel Xeon)."]}